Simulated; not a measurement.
{"formula": "K6NbTlAs4", "space_group": "Pnma", "property": "spin–orbit splittings at the band edges", "method": {"name": "r²SCAN with spin–orbit coupling", "program": "dft", "known_error": "In our tests on 11 semiconductors with no atom heavier than tellurium, r²SCAN's split-off energies were typically 5% under the measured ones (in Carrier and Wei, arXiv:cond-mat/0403409), while its gaps are usually too narrow, and its spin splittings have had only one test against measurement (Sakano et al., arXiv:1205.3005)."}, "notes": ["The bands, and so the gap, were made self-consistent with spin–orbit coupling, with no atom moved.", "The crystal has an inversion, which with time reversal keeps every level twofold, so no band's spins are split.", "Coordinates of k are in the reciprocal axes of the conventional cell.", "The remaining notes are on the crystal's structure and ground state.", "The gap in r²SCAN+rVV10 is typically 20 to 30% too narrow, by our tests."], "structure": {"cell": {"a": 18.87, "b": 10.43, "c": 7.497}, "sites": [["K", "4c", 0.0035, 0.25, 0.0682], ["K", "4c", 0.1555, 0.25, 0.297], ["K", "8d", 0.0783, 0.0242, 0.7181], ["K", "8d", 0.242, 0.5409, 0.4888], ["Nb", "4c", 0.3317, 0.25, 0.5992], ["Tl", "4c", 0.4487, 0.25, 0.9491], ["As", "4c", 0.2062, 0.25, 0.7004], ["As", "4c", 0.3321, 0.25, 0.2711], ["As", "8d", 0.101, 0.5553, 0.2086]], "relaxed_in": "r²SCAN+rVV10", "starting_structure": "a measured one from the Crystallography Open Database"}, "values": {"r²SCAN_gap_without_the_coupling_eV": 1.51, "r²SCAN_gap_with_the_coupling_eV": 1.47, "valence_top_at": "near k = (0, 0.5, 0.42)", "conduction_bottom_at": "near k = (0.02, 0.01, 0.22)", "valence_spin_splitting_meV": 0, "valence_spin_splitting_coefficient_α_eV_Å": 0, "conduction_spin_splitting_meV": 0, "conduction_spin_splitting_coefficient_α_eV_Å": 0}, "ground_state": {"method": "r²SCAN+rVV10", "program": "dft", "energy_above_hull_meV_per_atom": 0, "magnetic_order": "none"}, "notes_on_the_results": {"notes": ["Without the coupling, neither edge is a threefold level that lies clear of the other bands, so no split-off energy is given."]}, "run_times": {"this_property": ["r²SCAN single point (48 atoms, 8 k-points): 44 s on 4 vCPUs (Intel Xeon).", "r²SCAN single point (48 atoms, 30 k-points): 71 s on 16 vCPUs (Intel Xeon).", "r²SCAN single point with band energies, 3 runs (48 atoms, 8 k-points): from 34 s (bands at 18 k-points) to 1.9 min (bands at 37 k-points) on 16 vCPUs (Intel Xeon), summing to 3.4 min.", "r²SCAN+SOC single point with band energies (48 atoms, 8 k-points, with a search for the band edges over many further k-points): 52 s on 16 vCPUs (AMD EPYC).", "Together these used 91 vCPU-minutes."]}}